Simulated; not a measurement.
{"formula": "Ga2Te3", "space_group": "Cc", "property": "core-level binding energy in X-ray photoemission", "of": {"line": "Te 3d5/2"}, "method": {"name": "HSE06 without the valence electrons' spin–orbit coupling, with a core electron taken out of one atom in a supercell of 50 atoms, and the valence electrons relaxed (ΔSCF)", "program": "dft", "known_error": "In our tests without moments, this calculation in HSE06 put 15 measured lines of elements past Ti too low by 0.4 to 2.8 eV, so only differences between one element's crystals should be set against measurements."}, "notes": ["The hole leaves the supercell charged. The DFT code adds 0.18 eV for its periodic images, with the electrons' permittivity of 9.6 to 10.5 that it gives in r²SCAN.", "Counted from the valence band's top, an energy tells as much of that top as of the atom's charge, and a spectrum that is counted from the Fermi level would lie higher.", "If the valence band's top is mainly of the p states of Te, spin–orbit coupling would raise it, and the energy with it, by tenths of an eV.", "The sites of Te are numbered as the structure lists them, and a value without a site is the mean over its atoms.", "The energies are the calculation's own, with no measured line to set their scale. In the supercell, the DFT code's search for a lower state of the electrons was off. Satellites, vibrations and surfaces are left out.", "The remaining notes are on the crystal's structure and ground state.", "Without spin–orbit coupling, a narrow gap in r²SCAN+rVV10 of a compound of Sb, Te, Hg or Tl can be too wide as well as too narrow.", "With spin–orbit coupling a gap in r²SCAN+rVV10 is usually too narrow, so it needn't be nearer the real one than the gap without."], "structure": {"cell": {"a": 7.231, "b": 12.634, "c": 7.21, "beta": 108.83}, "sites": [["Ga", "4a", 0, 0.0866, 0], ["Ga", "4a", 0.0283, 0.2497, 0.5032], ["Te", "4a", 0.1275, 0.4176, 0.3581], ["Te", "4a", 0.1384, 0.2637, 0.8915], ["Te", "4a", 0.1697, 0.0772, 0.3873]], "relaxed_in": "r²SCAN+rVV10", "starting_structure": "a calculated one from the Materials Project"}, "values": {"binding_energy_from_the_valence_band_top_eV": 569.49, "binding_energy_from_the_valence_band_top_by_site_eV": {"Te1": 569.04, "Te2": 569.69, "Te3": 569.72}, "counted_from": "the valence band's top"}, "ground_state": {"method": "r²SCAN+rVV10", "program": "dft", "energy_above_hull_meV_per_atom": 0, "magnetic_order": "none"}, "notes_on_the_results": {"notes": ["The same calculation in plain r²SCAN gives a mean of 572.40 eV. Part of that difference is the core's own, and alike in all of the element's crystals."]}, "run_times": {"this_property": ["HSE06 single point (10 atoms, 30 k-points): 20 s on 16 vCPUs (AMD EPYC).", "r²SCAN DFPT permittivity and Born charges with their ground state (10 atoms, 5×5×5 k-mesh, 8×8×8 k-mesh for the density and further k-points of its own for the field's response): 3.1 min on 16 vCPUs (AMD EPYC).", "pydefect, image-charge correction: 2 s on 4 vCPUs (AMD EPYC).", "HSE06 ΔSCF core-level binding energy from a ground state and a spin-polarised core-hole run, 3 runs (50 atoms, 6 k-points): 45 to 65 min each on 32 vCPUs (Intel Xeon), summing to 2.7 h.", "r²SCAN+rVV10 single point (10 atoms, 30 k-points): 12 s on 4 vCPUs (AMD EPYC).", "r²SCAN single point (10 atoms, 30 k-points): 14 s on 4 vCPUs (AMD EPYC).", "r²SCAN ΔSCF core-level binding energy from a ground state and a spin-polarised core-hole run, 3 runs (50 atoms, 6 k-points): 2.4 to 2.8 min each on 16 vCPUs (AMD EPYC), summing to 8.0 min.", "Together these used 90 vCPU-hours."]}}